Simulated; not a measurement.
{"formula": "Pd2SnGe", "space_group": "Pmn2_1", "property": "plasma frequency and Fermi velocity", "method": {"name": "r²SCAN", "program": "The DFT code and BoltzTraP2 26.3.1", "known_error": "In our tests on 28 metals, its plasma frequencies missed the measured ones by 13% in the median and were mostly too high, most of all in the magnets Fe and FeSn, at 1.7 and 2.6 times the measured."}, "notes": ["BoltzTraP2 interpolated the bands from 250 irreducible k-points. The sums over the Fermi surface are at 300 K, without spin–orbit coupling. The plasma frequency is Drude's, unscreened. All electrons are taken to have one mean free path λ, which isn't calculated. Correlations that make electrons heavier are left out."], "structure": {"cell": {"a": 3.636, "b": 6.143, "c": 6.363}, "sites": [["Pd", "2a", 0, 0.2221, 0], ["Pd", "2a", 0, 0.7662, 0.1199], ["Sn", "2a", 0, 0.5554, 0.7302], ["Ge", "2a", 0, 0.0628, 0.3911]], "relaxed_in": "r²SCAN", "starting_structure": "a calculated one from the Open Quantum Materials Database"}, "values": {"plasma_frequency_eV": 4.84, "rms_fermi_velocity_1e5_m_per_s": 8.03, "resistivity_times_mean_free_path_1e-16_ohm_m2": 17.6, "lowest_plasma_frequency_eV": 4.51, "highest_plasma_frequency_eV": 5.29, "resistivity_times_mean_free_path_along_best_axis_1e-16_ohm_m2": 14.9, "resistivity_times_mean_free_path_along_worst_axis_1e-16_ohm_m2": 21.2}, "ground_state": {"method": "r²SCAN", "program": "dft", "energy_above_hull_meV_per_atom": 8, "magnetic_order": "none"}, "notes_on_the_results": {"notes": ["The plasma frequency is 5.29 eV along a, 4.70 along b and 4.51 along c, with a root mean square of 4.84. On their own k-mesh, these sums have 0.25 states per eV and atom at the Fermi level.", "The resistivity times λ is 14.9 × 10⁻¹⁶ Ω m² along a, 17.6 along b and 21.2 along c, with a harmonic mean of 17.6."]}, "run_times": {"this_property": ["r²SCAN single point with band energies (8 atoms, 320 k-points, bands at 105 k-points): 46 s on 4 vCPUs (Intel Xeon).", "r²SCAN single point with band energies, 2 runs (8 atoms, 320 k-points): 22 s (bands at 250 k-points) and 42 s (bands at 320 k-points) on 16 vCPUs (Intel Xeon).", "BoltzTraP2, band interpolation and Boltzmann transport, 2 runs (8 atoms, 4 bands): 8 s (250 irreducible k-points) and 9 s (105 irreducible k-points) on 4 vCPUs (AMD EPYC).", "Together these used 21 vCPU-minutes."]}}